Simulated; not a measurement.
{"formula": "Ti5AuZn6", "space_group": "Immm", "property": "electric field gradients and quadrupole couplings", "method": {"name": "r²SCAN", "program": "dft", "known_error": "These runs use the DFT code's usual PAW data, as the ground state did."}, "notes": ["The gradients are for atoms at rest. Vzz is the tensor's principal value of largest size. A coupling is the size of eQVzz/h, for the isotope's tabulated quadrupole moment Q (Stone, IAEA, INDC(NDS)-0833, 2021). A site's number counts its element's sites in the structure's order.", "Spin–orbit coupling is left out, which can move the gradients at and beside Au. In our tests it moved some heavy elements' by next to nothing, and Bi's in Bi₂Se₃ by over half.", "The remaining notes are on the crystal's structure and ground state.", "A non-collinear magnetic order, of which none was calculated, may be lower.", "r²SCAN can give a metal moments that are too large, or that the real one lacks, and can choose the wrong order."], "caution": "Some of these results are doubtful; see the notes after them.", "values": {"sites": {"Ti1": {"Vzz_1e21_V_per_m2": 4.09, "asymmetry": 0.29, "isotope": "49Ti", "quadrupole_coupling_size_MHz": 24.4, "highest_NQR_line_MHz": 5.19}, "Ti2": {"Vzz_1e21_V_per_m2": 2.02, "asymmetry": 0.43, "isotope": "49Ti", "quadrupole_coupling_size_MHz": 12.1, "highest_NQR_line_MHz": 2.54}, "Ti3": {"Vzz_1e21_V_per_m2": -1.41, "asymmetry": 0.87, "isotope": "49Ti", "quadrupole_coupling_size_MHz": 8.4, "highest_NQR_line_MHz": 1.65}, "Au": {"Vzz_1e21_V_per_m2": 12.8, "asymmetry": 0.36, "Vzz_axis": "along b", "isotope": "197Au", "quadrupole_coupling_size_MHz": 170, "highest_NQR_line_MHz": 86.6}, "Zn1": {"Vzz_1e21_V_per_m2": 3.41, "asymmetry": 0.47, "isotope": "67Zn", "quadrupole_coupling_size_MHz": 10.1, "highest_NQR_line_MHz": 2.9}, "Zn2": {"Vzz_1e21_V_per_m2": -4.71, "asymmetry": 0.5, "isotope": "67Zn", "quadrupole_coupling_size_MHz": 13.9, "highest_NQR_line_MHz": 3.99}}}, "structure": {"cell": {"a": 3.976, "b": 7.685, "c": 12.076}, "sites": [["Ti", "2a", 0, 0, 0], ["Ti", "4i", 0, 0, 0.3223], ["Ti", "4j", 0.5, 0, 0.1612], ["Au", "2d", 0.5, 0, 0.5], ["Zn", "4h", 0, 0.2425, 0.5], ["Zn", "8l", 0, 0.2538, 0.1665]], "relaxed_in": "r²SCAN", "starting_structure": "a calculated one from the Alexandria database"}, "ground_state": {"method": "r²SCAN", "program": "dft", "energy_above_hull_meV_per_atom": 83, "magnetic_order": "ferrimagnetic", "kind_of_order_is_decided_in_this_method": false}, "notes_on_the_results": {"notes": ["By Löwdin's projections in the DFT code, Au's d orbitals hold 9.69 electrons, and dxy + dx²−y² − (dxz + dyz)/2 − dz² is −0.01, with z along the axis of Vzz. These counts move charge from anions to cations, so they compare only between sites with like neighbours, and to about 0.03 electron. A positive imbalance makes Vzz more positive, but uneven p orbitals, which aren't counted, often outweigh it.", "The gradient at Au is less sure than the known error says. Those of linear gold(I) were 11 to 38% too small, and those of square-planar gold(III) up to 1.9 mm/s off, most of all where the measured one is near zero.", "At Ti1, Ti2, Ti3, Zn1 and Zn2, a coarser mesh of k-points may change the gradient by up to a quarter, or by 0.04 × 10²¹ V/m² where it is small.", "The gradients are those of the magnetic state, whose order, uneven filling of the orbitals or slight distortion can give a site a gradient or an asymmetry that the structure's symmetry forbids. Where it makes a site's atoms differ, the largest is given. Vzz runs from −1.41 to +1.11 at Ti3 and from −4.71 to −4.49 at Zn2. An NQR line leaves out the hyperfine field of that order, which would split it.", "Where the asymmetry is near 1, Vzz's sign and axis say little.", "The remaining notes are on the crystal's structure and ground state.", "The magnetic order is undecided, since the lowest states are too close to rank with confidence.", "In its magnetic order, a distortion shifts atoms by up to 0.02 Å, which is averaged out in the structure that is given."]}, "run_times": {"this_property": ["r²SCAN single point with electric field gradients (12 atoms, 1,080 k-points, spin-polarised): 4.8 min on 16 vCPUs (Intel Xeon).", "r²SCAN single point with electric field gradients on a coarser k-mesh as a check (12 atoms, 540 k-points, spin-polarised): 3.6 min on 4 vCPUs (Intel Xeon).", "r²SCAN single point (12 atoms, 540 k-points, spin-polarised): 94 s on 16 vCPUs (AMD EPYC).", "Together these used 1.9 vCPU-hours."]}}